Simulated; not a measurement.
{"formula": "Mg3Rh3Zn2B", "space_group": "P-62m", "property": "orbital make-up of the electronic states", "method": {"name": "r²SCAN, with Löwdin's projections of the states", "program": "our DFT code", "known_error": "In our tests on 61 crystals, our DFT code and VASP agreed within 0.05 eV on a centre and 1 point on a share nine times in ten, but another choice of orbitals often changes a share by 10 to 60% of itself, and typically moves a centre by 0.1 eV, or by 0.3 for an early metal's d and 0.7 for a metal's p."}, "notes": ["Our DFT code projects the states on free atoms' orbitals, made orthogonal by Löwdin's method, and our own script averages over energy, so counts and shares are approximate.", "A shell's centre is the mean energy of the middle 80% of its filled states, over all its element's atoms, and its marks are the means around their 10% and 90% points. Its count includes its share of the bonds, so a formally empty shell has one too.", "In our tests against measurement (in arXiv:1505.05245 and arXiv:2007.11150), r²SCAN put the d states of Zn and Cd 1.6 to 3.2 eV too high.", "Energies are from the Fermi level, and states are counted down to −12 eV, or −17 for Zn 3d and B 2p. A shell may have gaps between its marks, so its centre is a mean and needn't be a level. Weight in a distant band can pull a mark far out, and the centre too.", "Densities of states are of both spins, and are converged to about 5%, except beside narrow peaks and in dips. Those at the Fermi level are averaged over about 0.1 eV, so beside a steep edge they take in its tail."], "caution": "Some of these results are doubtful; see the notes after them.", "values": {"filled_shells": {"Rh 4d": {"electrons_per_atom": 8.6, "centre_eV": -2.7, "lower_mark_eV": -5.1, "upper_mark_eV": -1.2}, "Zn 3d": {"electrons_per_atom": 10.0, "centre_eV": -7.75, "lower_mark_eV": -7.9, "upper_mark_eV": -7.6}, "B 2p": {"electrons_per_atom": 2.6, "centre_eV": -4.27, "lower_mark_eV": -6.0, "upper_mark_eV": -1.1}}, "states_at_the_fermi_level_per_eV_per_atom": 0.23, "mean_states_per_eV_per_atom_in_ranges_from_the_fermi_level": {"−1.5 to 0 eV": 0.53, "−0.3 to 0 eV": 0.19, "0 to 0.3 eV": 0.26, "0 to 1.5 eV": 0.27}, "shares_at_the_fermi_level_percent": {"Rh 4d": 41, "B 2p": 9, "the rest": 50}, "states_at_the_fermi_level_per_eV_per_atom_of_its_element": {"Rh 4d": 0.28, "Zn 3d": 0.004, "B 2p": 0.18}}, "structure": {"cell": {"a": 6.903, "c": 2.982}, "sites": [["Mg", "3f", 0.3776, 0, 0], ["Rh", "3g", 0.7588, 0, 0.5], ["Zn", "2d", "1/3", "2/3", 0.5], ["B", "1a", 0, 0, 0]], "relaxed_in": "r²SCAN", "starting_structure": "a calculated one from the Alexandria database"}, "ground_state": {"method": "r²SCAN", "program": "our DFT code", "energy_above_hull_meV_per_atom": 26, "magnetic_order": "none"}, "notes_on_the_results": {"notes": ["Within 1.5 eV of the Fermi level the density of states, per eV and atom and averaged over about 0.1 eV, is highest (1.33) at −1.35 eV. It stays above half of that from −1.58 to −1.07 eV, which reaches beyond those 1.5 eV. Within 1.5 eV of the Fermi level it is lowest (0.19) at −0.15 eV.", "The rest of the states lies in shells that aren't named, such as most elements' outer s, or in no orbital, as between the atoms. At the Fermi level it is so large that the named shells are a poor description. Most metals' empty p shells aren't projected on, so their neighbours' counts and shares take in part of that weight."]}, "run_times": {"this_property": ["Our DFT code, r²SCAN single point with density of states (9 atoms, 432 k-points, 2,662-point k-mesh for the density of states): 57 s on 4 vCPUs (AMD EPYC)."]}}